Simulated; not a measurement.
{"step": "the N vacancy + H₂ → 2 H on its cations, in a cell of charge +1", "site": "a vacancy of N", "place": "6.2 Å into the GaN from interface 2, the N face, (000-1), of GaN against Al₀.₂₅Ga₀.₇₅N", "stack": "Al₀.₂₅Ga₀.₇₅N on GaN(0001)", "series": ["the reactions of one N vacancy (at N69, a vacancy of N) in a stack of Al₀.₂₅Ga₀.₇₅N on GaN(0001), by the reagent", "the step the N vacancy + H₂ → 2 H on its cations, in a cell of charge +1, at the N vacancy of GaN in a stack of Al₀.₂₅Ga₀.₇₅N on GaN(0001), by its depth at interface 1, the Ga face, (0001), of GaN under Al₀.₂₅Ga₀.₇₅N"], "model": "The clean cell has 320 atoms and is 12.7 × 11.0 Å in the plane. It repeats 13 Å of GaN and 13 Å of Al₀.₂₅Ga₀.₇₅N, with no vacuum. The cell is a coherent (0001) superlattice of 13 Å of GaN and 13 Å of Al₀.₂₅Ga₀.₇₅N, with GaN's r²SCAN lattice constant in the plane (a = 3.184 Å). The Al₀.₂₅Ga₀.₇₅N is stretched by 0.7%. An alloy is ordered, so that each site's four neighbours have their sublattice's mean composition, and its band edges differ somewhat from a random one's. The stack has no carriers to screen its interfaces' polarisation charges, so each layer has a field, and there is no electron gas. It was built from the ideal lattices, and r²SCAN relaxed its atoms and its period.", "method": "Plane-wave PAW DFT in our DFT code, with waves that fade out about a cutoff of 510 eV and end at 561, the one k-point (¼, ¼, ¼) and 0.01 eV of Gaussian smearing. A model of springs sketched routes for this step, with its possible partners and the sides from which they meet. A learned potential followed those, and proposed 4 routes. The meta-GGA r²SCAN took a single point at each one's top, and relaxed the ends of each, with all atoms free in a fixed lattice. It ran a climbing-image nudged elastic band of five inner images on 3 of them, and the one with about the lowest top is given, with a preference for the named bonds and for low ends. The screened hybrid HSE06 then relaxed that route's ends and band again. The values in the double range-separated hybrid HISS are single points on HSE06's structures. A charge's periodic images are removed by this study's own solution of Komsa and Pasquarello's model for layered dielectrics. A band edge is the bulk's in the same functional, lined up by the potential in its layer. Every functional's start, top and end were solved with a search for lower electronic states. This is one step at one site of one model, and another mechanism can be lower. The energies have no vibrations, tunnelling or temperature.", "known_errors": "Against 10 measured activation energies of H₂'s reaction with dangling bonds and of the H's loss, with zero-point terms, HSE06 was 0.35 eV off on average (16% of their size). That missed our marks, but beat predicting no change between like cases. The others' mean misses were: HISS 0.36 eV (17%), r²SCAN 0.39 eV (18%). At the Si and Ge of a channel, its barriers counted from H₂ in the gas were on average 0.33 eV too low (21%), and its energies to free an H atom 0.48 eV too high (18%). Some of the measured barriers count from H₂ dissolved in the oxide, which could move that first error by 0.1 eV (6%) either way. Those are all in Si, SiGe, SiC or SiO₂, and no other material's, passivant's or step's energy was checked. In 162 cases drawn at random, a wider search from another seed found a top over 0.1 eV lower in r²SCAN for 11, by up to 1.05 eV (65% of its barrier). In 124 cases, VASP's r²SCAN barrier on the same structures differed by 0.01 eV on average (0.9%).", "notes": ["The two paths differ in whether Ga53–H321 changes, so some of the functionals' spread may come from that."], "conventions": "The reaction energy is the end's less the start's. Each is this route's own local minimum, with the reactants or the products side by side, and their lowest form can lie well under it. Atoms keep their numbers in the clean stack, but for added ones and the site's own H, which follow those, and z runs across the layers. Each near atom is given in one periodic image, so a bond may cross the cell's edge. An IAO charge is an atom's charge in our DFT code's intrinsic atomic orbitals. This thin cell's gap is wider than the bulk's, so it can hold a carrier on atoms that it would leave in a thick layer.", "bonds_in_HSE06": {"broken": ["H321–H322"], "formed": ["Ga53–H321", "Ga81–H322", "Ga89–H321", "Ga96–H322"]}, "barrier_eV": {"HSE06": 0.17, "HISS": 0.18, "r²SCAN": 0.12}, "reverse_barrier_eV": {"HSE06": 1.92, "HISS": 2.16, "r²SCAN": 1.92}, "reaction_energy_eV": {"HSE06": -1.74, "HISS": -1.98, "r²SCAN": -1.8}, "agreement_of_the_functionals": {"spread_of_the_barrier": "0.06 eV, or 35% of HSE06's barrier", "all_give_the_reaction_energy_one_sign": true}, "paths": {"HSE06": {"distance_along_it_angstrom": [0.0, 0.48, 1.0, 1.57, 2.14, 2.96, 3.29], "uncorrected_energy_eV": [0.0, 0.05, 0.17, -0.54, -1.29, -1.71, -1.74], "lengths_angstrom": {"Ga53–H321": [2.05, 1.87, 1.69, 1.59, 1.63, 1.72, 1.74], "Ga81–H322": [2.92, 2.61, 2.27, 1.86, 1.64, 1.68, 1.71], "Ga89–H321": [2.55, 2.49, 2.42, 2.39, 2.19, 1.74, 1.71], "Ga96–H321": [2.55, 2.51, 2.46, 2.45, 2.35, 2.61, 2.77], "Ga96–H322": [2.17, 2.16, 2.1, 2.04, 2.04, 1.75, 1.7], "H321–H322": [0.77, 0.79, 0.93, 1.47, 1.8, 1.86, 1.86]}}, "r²SCAN": {"distance_along_it_angstrom": [0.0, 0.44, 0.9, 1.47, 2.04, 2.69, 3.24], "uncorrected_energy_eV": [0.0, 0.04, 0.12, -0.49, -1.27, -1.67, -1.8], "lengths_angstrom": {"Ga53–H321": [2.02, 1.85, 1.69, 1.58, 1.61, 1.69, 1.72], "Ga81–H322": [2.87, 2.59, 2.29, 1.9, 1.64, 1.66, 1.7], "Ga89–H321": [2.54, 2.48, 2.42, 2.4, 2.21, 1.8, 1.71], "Ga96–H321": [2.54, 2.49, 2.45, 2.44, 2.34, 2.5, 2.76], "Ga96–H322": [2.15, 2.14, 2.08, 2.02, 2.04, 1.79, 1.7], "H321–H322": [0.77, 0.8, 0.92, 1.43, 1.79, 1.86, 1.86]}}}, "hydrogen's_vibrations_in_r²SCAN": {"moving_atoms_with_all_others_held": ["H321", "H322"], "harmonic_modes_per_cm": {"start": [498, 722, 828, 890, 1037, 3651], "top": ["438i", 665, 941, 1064, 1436, 1971], "end": [594, 732, 822, 1299, 1519, 1637]}, "zero_point_energy_to_add_eV": {"barrier": {"H": -0.096, "D": -0.068}, "reverse_barrier": {"H": -0.033, "D": -0.023}, "reaction_energy": {"H": -0.064, "D": -0.045}}}, "rates": {"about": "Estimates as (kT/h) exp(−barrier/kT), with any zero-point term above, and with no entropy or tunnelling. They are for atoms that already lie as at that end, so the supply of a reactant isn't in them. A barrier under 0.15 eV has none, nor has a path with no top between its ends, or an end that is held or that lies over a dip. The isotope ratio is from the harmonic partition functions of the modes above. An error of 0.1 eV is a factor of 18 at 125 °C, and of 6 at 400 °C.", "reverse at 125 °C": {"log10_per_second": {"HSE06": -11.0, "HISS": -14.0, "r²SCAN": -11.0}, "spread_in_decades": 3.0, "rate_over_that_with_D_for_every_moving_H": 1.5}, "reverse at 400 °C": {"log10_per_second": {"HSE06": -1.0, "HISS": -2.8, "r²SCAN": -1.0}, "spread_in_decades": 1.8, "rate_over_that_with_D_for_every_moving_H": 1.4}}, "electrons_in_HSE06": {"gap of GaN, eV": 3.21, "start": {"iao_charges": {"H321": 0.01, "H322": 0.04, "Ga89": 0.71, "Ga96": 0.7, "Ga81": 0.56, "Ga53": 0.87}, "localised orbitals over the valence edge of GaN": [{"eV": 0.33, "spin": "both", "filling": 1.0, "largest_shares": {"Ga81": 0.17, "H322": 0.11, "Ga96": 0.08, "Ga89": 0.08}}, {"eV": 3.56, "spin": "both", "filling": 0.0, "largest_shares": {"Ga96": 0.14, "H322": 0.07, "Ga89": 0.07, "Ga81": 0.05}}]}, "top": {"iao_charges": {"H321": -0.11, "H322": 0.06, "Ga89": 0.78, "Ga96": 0.74, "Ga81": 0.56, "Ga53": 0.82}, "localised orbitals over the valence edge of GaN": [{"eV": 0.72, "spin": "both", "filling": 1.0, "largest_shares": {"H321": 0.15, "H322": 0.15, "Ga81": 0.13, "Ga96": 0.06}}, {"eV": 3.48, "spin": "both", "filling": 0.0, "largest_shares": {"Ga96": 0.14, "H322": 0.12, "Ga89": 0.11, "N65": 0.05}}]}, "end": {"iao_charges": {"H321": -0.18, "H322": -0.18, "Ga89": 0.79, "Ga96": 0.8, "Ga81": 0.8, "Ga53": 0.81}, "localised orbitals over the valence edge of GaN": [{"eV": 3.8, "spin": "both", "filling": 0.0, "largest_shares": {"H321": 0.11, "Ga89": 0.11, "Ga53": 0.09, "H322": 0.06}}]}}, "ends_in_HSE06": {"start": [{"atom": "H321", "bonds_angstrom": {"H322": 0.77}}, {"atom": "H322", "bonds_angstrom": {"H321": 0.77}}, {"atom": "Ga89", "bonds_angstrom": {"N105": 1.909, "N65": 1.919, "N78": 1.947}, "bond_angles_degrees": [109.1, 111.8, 114.8]}, {"atom": "Ga96", "bonds_angstrom": {"N112": 1.911, "N68": 1.921, "N75": 1.95}, "bond_angles_degrees": [108.8, 111.3, 114.7]}, {"atom": "Ga81", "bonds_angstrom": {"N97": 1.967, "N77": 1.979, "N73": 1.98}, "bond_angles_degrees": [104.9, 107.1, 107.3]}, {"atom": "Ga53", "bonds_angstrom": {"N33": 1.876, "N48": 1.893, "N41": 1.893}, "bond_angles_degrees": [117.9, 118.1, 120.7]}], "end": [{"atom": "H321", "bonds_angstrom": {"Ga89": 1.715, "Ga53": 1.736}, "bond_angles_degrees": [149.7]}, {"atom": "H322", "bonds_angstrom": {"Ga96": 1.704, "Ga81": 1.71}, "bond_angles_degrees": [158.3]}, {"atom": "Ga89", "bonds_angstrom": {"H321": 1.715, "N78": 1.903, "N65": 1.906, "N105": 1.941}, "bond_angles_degrees": [96.2, 96.4, 111.5, 111.6, 116.3, 123.9]}, {"atom": "Ga96", "bonds_angstrom": {"H322": 1.704, "N68": 1.906, "N112": 1.913, "N75": 1.928}, "bond_angles_degrees": [93.5, 94.2, 111.5, 112.4, 116.9, 127.1]}, {"atom": "Ga81", "bonds_angstrom": {"H322": 1.71, "N77": 1.905, "N97": 1.914, "N73": 1.931}, "bond_angles_degrees": [93.6, 93.8, 111.4, 112.5, 116.8, 127.4]}, {"atom": "Ga53", "bonds_angstrom": {"H321": 1.736, "N41": 1.905, "N33": 1.914, "N48": 1.917}, "bond_angles_degrees": [86.9, 110.0, 111.9, 113.0, 116.4, 116.7]}]}, "near_atoms_in_HSE06_angstrom": {"start": {"H322": [0.53, 0.3, -0.35], "H321": [1.08, 0.62, -0.79], "Ga96": [-0.3, 1.75, 1.04], "Ga53": [-0.24, -0.14, -2.16], "Ga89": [1.38, -1.13, 1.04], "Ga81": [-1.73, -0.99, 0.95], "N75": [1.3, 2.6, 0.31], "N78": [2.9, -0.17, 0.31], "N48": [-0.28, 1.74, -2.38], "N41": [1.37, -1.11, -2.38], "N33": [-1.86, -1.07, -2.32], "N65": [1.33, -2.9, 0.29], "N68": [-1.85, 2.61, 0.29], "Ga59": [1.33, 2.63, -1.67], "Ga62": [2.94, -0.16, -1.67], "N73": [-1.82, -2.86, 0.3], "N105": [1.34, -1.07, 2.95], "N77": [-3.39, -0.14, 0.3], "N112": [-0.26, 1.7, 2.95], "Ga87": [2.91, 1.68, 0.95], "Ga117": [-0.26, -0.15, 3.57], "Ga49": [1.34, -2.92, -1.67], "N97": [-1.84, -1.06, 2.91], "Ga88": [-3.45, 1.69, 0.94], "N39": [2.92, 1.68, -2.3], "Ga32": [-0.27, 1.75, -4.35], "Ga25": [1.38, -1.11, -4.35], "Ga17": [-1.89, -1.09, -4.31], "Ga113": [1.34, -2.93, 3.56], "Ga116": [-1.87, 2.62, 3.56], "N5": [-0.25, -0.15, -4.85], "Ga92": [-1.85, 4.47, 0.94], "Ga125": [-3.44, -0.14, 3.54], "Ga90": [-5.0, -1.06, 0.94]}, "top, those over 0.1 Å from the start": {"H322": [0.0, 0.0, 0.0], "H321": [0.59, 0.29, -0.67]}, "end, those over 0.1 Å from the start": {"H322": [-0.95, 0.27, 0.87], "H321": [0.34, -0.51, -0.22], "Ga96": [-0.35, 1.85, 1.04], "Ga53": [-0.15, -0.2, -1.86], "Ga89": [1.48, -1.15, 0.89], "Ga81": [-2.02, -1.06, 1.04], "N48": [-0.25, 1.67, -2.28], "N105": [1.3, -1.04, 2.81], "N77": [-3.5, -0.12, 0.29]}}, "other_routes_in_r²SCAN": ["Its top lies 0.02 eV over the given one's.", "Its top lies 0.02 eV over the given one's."], "run_times": ["r²SCAN relaxation in our DFT code (320 atoms): 90 s on 16 vCPUs (AMD EPYC).", "r²SCAN single point with a search for lower states in our DFT code, 4 runs (320 to 321 atoms): 120 to 197 s each on 32 vCPUs (AMD EPYC).", "sketches of the reaction's routes from a model of springs: 5 s on 2 vCPUs (AMD EPYC).", "searches for saddles and their ends with a learned potential, and not DFT (321 atoms): 30 s on one shared H100.", "r²SCAN single point in our DFT code, 4 runs (321 atoms): 81 to 304 s each on 16 vCPUs (AMD EPYC, AMD EPYC 9755, Intel Xeon).", "r²SCAN relaxation of a reaction's end in our DFT code, 9 runs (321 atoms): 100 to 453 s each on 16 vCPUs (AMD EPYC, AMD EPYC 9755, Intel Xeon).", "r²SCAN elastic band in our DFT code, 3 runs (321 atoms): 1,546 to 3,280 s each on 32 vCPUs (Intel Xeon).", "HSE06 relaxation in our DFT code (320 atoms): 226 s on 32 vCPUs (AMD EPYC).", "HSE06 single point with a search for lower states in our DFT code (320 atoms): 52 s on one H200.", "HSE06 relaxation of a reaction's end in our DFT code, 2 runs (321 atoms): 14 to 18 s each on one H100.", "HSE06 elastic band in our DFT code (321 atoms): 148 s on one H100.", "HSE06 single point with a search for lower states in our DFT code, 3 runs (321 atoms): 52 to 55 s each on one H100.", "HISS single point with a search for lower states in our DFT code, 3 runs (321 atoms): 66 to 67 s each on one H100.", "HISS single point with a search for lower states in our DFT code (320 atoms): 78 s on one H200.", "r²SCAN displacements of hydrogen in our DFT code, 3 runs (321 atoms): 607 to 800 s each on 16 vCPUs (AMD EPYC, Intel Xeon 6975P-C)."]}